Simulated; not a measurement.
{"formula": "La4PdCu3", "space_group": "Pmm2", "property": "magnetic moments under pressure", "method": {"name": "r²SCAN, from cells of slightly less and more volume with the shape and atoms relaxed, at 0 K", "program": "dft", "known_error": "In our tests of r²SCAN on three strongly magnetic metals, the net moment's fall with pressure was within 12% of the measured one in two of them, but three times too small in YFe₂, and in 29 crystals whose d ln m/d ln V was 1 or more, another meta-GGA found no magnetic order in half, and typically differed by a factor of two in the rest."}, "caution": "The crystal's structure or ground state is in some doubt; see the notes after the results.", "values": {"log_moment_slope_with_log_volume": 1.45, "hydrostatic_bulk_modulus_GPa": 53.2}, "structure": {"cell": {"a": 3.984, "b": 4.619, "c": 10.99}, "sites": [["La", "1a", 0, 0, 0], ["La", "1b", 0, 0.5, 0.2762], ["La", "1c", 0.5, 0, 0.5], ["La", "1d", 0.5, 0.5, 0.7748], ["Pd", "1a", 0, 0, 0.7116], ["Cu", "1b", 0, 0.5, 0.5676], ["Cu", "1c", 0.5, 0, 0.2], ["Cu", "1d", 0.5, 0.5, 0.072]], "relaxed_in": "r²SCAN", "starting_structure": "a calculated one from the Alexandria database"}, "ground_state": {"method": "r²SCAN", "program": "dft", "energy_above_hull_meV_per_atom": 16, "magnetic_order": "ferromagnetic", "kind_of_order_is_decided_in_this_method": false}, "notes_on_the_results": {"notes": ["With 2% less and more volume (steps of 0.02 in ln V), and the shape and atoms relaxed, in the same magnetic order, the pressure changes by +1.10 and −1.02 GPa, which is a bulk modulus of 53.2 GPa. Each 1% of volume changes a by 0.35%, b by 0.26% and c by 0.39%.", "The integral of the spin density's size, which is 0.08 μB per atom, changes by −3.45% when squeezed and by +2.36% when stretched, so d ln m/d ln V is 1.45. The net moment changes by +0.012 and −0.012 μB per formula unit.", "The remaining notes are on the crystal's structure and ground state.", "The magnetic order is undecided, since a rougher run with opposed spins, which are slight within the atomic spheres, ended near or below parallel spins and wasn't followed up. DFT often gives a metal weak moments that the real one lacks, so this one's may not be real."]}, "run_times": {"this_property": ["r²SCAN relaxation in a fixed cell, 8 runs (8 atoms, 432 k-points, spin-polarised): from 88 s (2 steps) to 3.2 min (4 steps) on 16 vCPUs (AMD EPYC), summing to 17 min."]}}